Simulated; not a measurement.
{"formula": "Zr2OsPtBi2", "space_group": "I-42d", "property": "electric field gradients and quadrupole couplings", "method": {"name": "r²SCAN", "program": "dft", "known_error": "These runs use's own PAW data, which differ from the ground state's."}, "notes": ["Spin–orbit coupling is left out, which can move the gradients at and beside Os, Pt and Bi. In our tests it moved some heavy elements' by next to nothing, and Bi's in Bi₂Se₃ by over half.", "We haven't compared a gradient at Os with measurement, so the known error doesn't cover it.", "The remaining notes are on the crystal's structure and ground state.", "Without spin–orbit coupling, the gap in r²SCAN of a compound of Pb, Bi or Po can be far wider than the real one, as it is in PbTe and Bi₂Te₃."], "caution": "Some of these results are doubtful; see the notes after them.", "values": {"sites": {"Zr": {"Vzz_1e21_V_per_m2": -2.86, "asymmetry": 0.97, "isotope": "91Zr", "quadrupole_coupling_size_MHz": 12.2, "highest_NQR_line_MHz": 3.23}, "Os": {"Vzz_1e21_V_per_m2": 0.95, "asymmetry": 0.0, "isotope": "189Os", "quadrupole_coupling_size_MHz": 19.7, "highest_NQR_line_MHz": 9.84}, "Pt": {"Vzz_1e21_V_per_m2": null}, "Bi": {"Vzz_1e21_V_per_m2": -15.4, "asymmetry": 0.83, "Vzz_axis": "at 35° to its shortest bond (to Os)", "isotope": "209Bi", "quadrupole_coupling_size_MHz": 157, "highest_NQR_line_MHz": 24.6}}}, "structure": {"cell": {"a": 6.478, "c": 12.929}, "sites": [["Zr", "8d", 0.2459, 0.25, 0.125], ["Os", "4a", 0, 0, 0], ["Pt", "4b", 0, 0, 0.5], ["Bi", "8d", 0.7566, 0.25, 0.125]], "relaxed_in": "r²SCAN", "starting_structure": "a calculated one from the Open Quantum Materials Database"}, "ground_state": {"method": "r²SCAN", "program": "dft", "energy_above_hull_meV_per_atom": 0, "magnetic_order": "none"}, "notes_on_the_results": {"notes": ["The gradients are for atoms at rest. Vzz is the tensor's principal value of largest size. A coupling is the size of eQVzz/h, for the isotope's tabulated quadrupole moment Q (Stone, IAEA, INDC(NDS)-0833, 2021, and for Bi arXiv:2503.19488).", "In 10²¹ V/m², Vzz comes out as −0.91 (asymmetry 0.00) at Pt. That isn't given as a value, since it's what is left of large parts that cancel, on which our codes have disagreed.", "By Löwdin's projections in the DFT code, Bi's p orbital along the axis of Vzz holds 1.20 electrons, and the two across it 1.19 each on average. These counts move charge from anions to cations, so they compare only between sites with like neighbours, and to about 0.03 electron. In our tests an imbalance of under 0.2 electron followed the gradient poorly.", "Where the asymmetry is near 1, Vzz's sign and axis say little."]}, "run_times": {"this_property": ["r²SCAN single point with electric field gradients (12 atoms, 147 k-points): 30 s on 4 vCPUs (Intel Xeon).", "r²SCAN single point (12 atoms, 147 k-points): 15 s on 4 vCPUs (AMD EPYC).", "Together these used 3.0 vCPU-minutes."]}}